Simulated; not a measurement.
{"formula": "C16H10HgN4O2", "space_group": "P-1", "property": "Bader charges", "method": {"name": "r²SCAN+rVV10, with Bader's analysis of the density", "program": "our DFT code", "known_error": "In our tests on over 100 crystals, our DFT code's and VASP's mean charges of an element differed by 0.01 e in the median, and by about 0.3 e at most, in perchlorates, where our DFT code's match a calculation with all the electrons."}, "notes": ["Sites are numbered by element in the order of the structure's list, and are given only where an element's atoms differ by 0.05 e or more.", "A Bader charge is not an oxidation state: in a salt it's usually smaller, and in an alloy it also counts how the atoms share the space.", "Our own script averages the atoms' charges, and gives any maximum of the density on a bond between two like atoms of a non-metal or metalloid to those atoms.", "The values leave out spin–orbit coupling.", "The remaining notes are on the crystal's structure and ground state.", "In a crystal of molecules, the gap in r²SCAN+rVV10 was typically 35 to 45% narrower than by G₀W₀ in our tests."], "values": {"mean_charges_e": {"Hg": 0.98, "C": 0.37, "O": -1.24, "N": -1.27, "H": 0.07}, "charges_of_unlike_sites_e": {"C1": 0.44, "C2": -0.02, "C3": 0.5, "C4": -0.03, "C5": -0.01, "C6": -0.03, "C7": 1.42, "C8": 0.66, "H1": 0.06, "H2": 0.05, "H3": 0.07, "H4": 0.08, "H5": 0.12}, "mean_basin_volumes_Å3": {"Hg": 23.0, "C": 9.3, "O": 17.3, "N": 13.8, "H": 6.7}}, "structure": {"cell": {"a": 4.552, "b": 7.268, "c": 10.753, "alpha": 107.92, "beta": 95.6, "gamma": 96.86}, "sites": [["Hg", "1a", 0, 0, 0], ["C", "2i", 0.0093, 0.2171, 0.7973], ["C", "2i", 0.0183, 0.6206, 0.3691], ["C", "2i", 0.0884, 0.236, 0.6772], ["C", "2i", 0.1774, 0.6608, 0.1333], ["C", "2i", 0.1963, 0.4981, 0.2987], ["C", "2i", 0.2763, 0.5191, 0.1805], ["C", "2i", 0.3187, 0.97, 0.7801], ["C", "2i", 0.3756, 0.993, 0.6541], ["O", "2i", 0.4365, 0.8569, 0.8291], ["N", "2i", 0.1212, 0.0792, 0.8428], ["N", "2i", 0.2662, 0.1168, 0.6056], ["H", "2i", 0.0475, 0.3895, 0.5388], ["H", "2i", 0.2387, 0.6775, 0.0417], ["H", "2i", 0.2792, 0.386, 0.3331], ["H", "2i", 0.421, 0.424, 0.1277], ["H", "2i", 0.481, 0.1, 0.4026]], "relaxed_in": "r²SCAN+rVV10", "starting_structure": "a measured one from the Crystallography Open Database"}, "ground_state": {"method": "r²SCAN+rVV10", "program": "our DFT code", "energy_above_hull_meV_per_atom": 249, "magnetic_order": "none"}, "run_times": {"this_property": ["Our DFT code, r²SCAN+rVV10 single point with Bader charges (33 atoms, 120 k-points): 19 s on 16 vCPUs (AMD EPYC)."]}}